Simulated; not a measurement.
{"formula": "CdSnP2", "space_group": "I-42d", "property": "surface energy and band edges", "of": {"face": "(1 0 3)", "terminations": ["P, with Cd at 0.38 Å, P at 0.78 Å and Cd at 1.19 Å beneath it as cut", "Sn, with P at 0.40 Å and Sn at 0.81 Å beneath it as cut"]}, "method": {"name": "r²SCAN+rVV10 on a slab", "program": "dft"}, "notes": ["The cut breaks 4.8 Cd–P (2.56 Å) and 4.8 Sn–P (2.52 Å) bonds per nm², for the two new faces together.", "The slab's two sides differ, so its energy and stress are their means, and any pair of numbers is in the order of the terminations.", "The slab is bare and stoichiometric. A learned potential (PET-OMat) chose its cut.", "The values leave out spin–orbit coupling."], "caution": "Some of these results are doubtful; see the notes after them.", "structure": {"cell": {"a": 5.911, "c": 11.551}, "sites": [["Cd", "4a", 0, 0, 0], ["Sn", "4b", 0, 0, 0.5], ["P", "8d", 0.2571, 0.25, 0.125]], "relaxed_in": "r²SCAN+rVV10", "starting_structure": "a calculated one from the Materials Project", "slab": {"atoms": 48, "thickness_A": 19.4, "surface_cell": {"a": 5.91, "b": 10.99, "gamma": 105.6}}}, "values": {"mean_surface_energy_J_per_m2": null, "ionisation_energy_eV": null, "electron_affinity_eV": null}, "ground_state": {"method": "r²SCAN+rVV10", "program": "dft", "energy_above_hull_meV_per_atom": 0, "magnetic_order": "none"}, "notes_on_the_results": {"notes": ["As cut, the slab has an electric field inside, from a polar cut or from charge that passes between its sides, and it wasn't relaxed. Another termination of this face needn't have one. Such a field tilts a slab's levels, and makes its energy depend on its thickness. So its figures are unreliable, and none is given as a value.", "The remaining notes are on the crystal's structure and ground state.", "At its size, the gap in r²SCAN+rVV10 is typically 20 to 40% too narrow, by our tests, and can be under half the real one."], "on_the_method": {"known_error": "None applies, since it gives no value."}}, "run_times": {"this_property": ["The learned potential PET-OMat, first guess at the structure, which DFT may not use (8 atoms): 10 s on 4 vCPUs (AMD EPYC).", "The learned potential PET-OMat, screening and relaxations of candidate slabs, 5 runs (at most 128 atoms): from 26 s (1 face) to 3.4 min (13 faces) on 16 vCPUs, summing to 6.3 min.", "r²SCAN+rVV10 relaxation in a fixed cell, 8 runs (cell with vacuum): from 99 s (24 atoms, 16 k-points, 3 steps) to 1.9 h (96 atoms, 8 k-points, 9 steps) on 16 vCPUs (AMD EPYC), summing to 4.0 h.", "r²SCAN+rVV10 single point, 24 runs: from 17 s (8 atoms, 1,200 k-points) to 30 min (64 atoms, 40 k-points, cell with vacuum) on 16 vCPUs, summing to 94 min.", "r²SCAN+rVV10 single point, 7 runs: from 17 s (8 atoms, 165 k-points) to 2.1 min (24 atoms, 9 k-points, cell with vacuum) on 4 vCPUs (AMD EPYC), summing to 5.0 min.", "r²SCAN+rVV10 single point with band energies, 4 runs (cell with vacuum): from 5.1 min (40 atoms, 16 k-points, bands at 20 k-points) to 22 min (96 atoms, 10 k-points, bands at 13 k-points) on 16 vCPUs, summing to 49 min.", "r²SCAN+rVV10 single point with band energies, 2 runs (8 atoms, bands at 1 k-point): 13 s (75 k-points) and 14 s (5×5×5 k-mesh) on 4 vCPUs (AMD EPYC).", "HSE06 single point, 3 runs: from 16 s (8 atoms, 75 k-points) to 46 min (48 atoms, 6 k-points, cell with vacuum) on 16 vCPUs (AMD EPYC), summing to 53 min.", "HSE06 single point (64 atoms, 3 k-points, cell with vacuum): 43 min on 32 vCPUs (AMD EPYC).", "HSE06 single point, unfinished (48 atoms, 6 k-points, cell with vacuum): 5.0 h on 16 vCPUs (AMD EPYC).", "Together these used 221 vCPU-hours.", "These runs were for 7 cuts of its faces together."]}}